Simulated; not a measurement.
{"series": "A surface atom takes its neighbour's end group and leaves with two (the surface: Si(100)-(2×1), with one F on each dimer atom; the site: 1; the atom's end groups: F; the atom's bonds to the solid: 3; the group that moves: F)", "what_changes": "the reacting element", "about": "These values are gathered from the members' own records, and the series may have further members that aren't given here. A pair of members is compared in the methods that have both. The methods disagree on it if two put it in opposite orders, each by more than any stated margin, and it's otherwise too close to tell if one is within that margin. Signs are counted likewise. A percentage is null where the mean size is within the margin. Agreement between methods doesn't show that they're right.", "quantities": [{"quantity": "the reaction energy, in eV", "methods_and_checks": ["Plane-wave PAW DFT on slabs in VASP 6.6.1, with no zero-point terms. A learned potential proposed the structures, r²SCAN+rVV10 converged them, and any other method is a single point on those. Against seven measured activation energies of eliminations from silanes, halodisilanes and germanes in the gas, r²SCAN+rVV10 with zero-point terms was off by 0.18 eV on average (8%), and missed our mark on the changes between like reactions (0.28 eV off, or about 100% of their mean size). On those molecules ωB97M-V (7%) and CCSD(T) (5%) met our marks. Taking SiF₂, SiCl₂, GeCl₂ or GeBr₂ out of a whole dimer on a perfect (100) terrace needed about twice the energy that their measured desorption temperatures imply (2.1 eV or 93% more, for an assumed prefactor of 10¹⁴ per second), which missed our mark, so a real face probably loses them by another route. These checks, and any counts of repeated searches, are from calculations in our DFT code, another code. The quickest 26 of 28 steps that were searched afresh in both codes had the same sort of outcome, though in one a search found only a part of the path. Their r²SCAN+rVV10 barriers and other energies differed by a mean 0.018 eV (under 2%), and by at most 0.05 eV but for two reaction energies (0.13 and 0.28 eV), whose searches probably found different products. The other 2 weren't compared. RPBE has no dispersion term, so can put a state that dispersion binds, as it does a large adsorbed molecule, far too high. The methods' agreement is therefore also counted without it."], "members": [{"member": "C", "note": "Its own record lists a doubt.", "r²SCAN+rVV10": 6.53, "HSE06-D3(BJ)": 6.28, "rev-vdW-DF2": 5.97, "RPBE": 5.43}, {"member": "Sn", "note": "Its own record lists a doubt.", "r²SCAN+rVV10": 4.63, "HSE06-D3(BJ)": 4.76, "rev-vdW-DF2": 3.79, "RPBE": 3.18}], "agreement": {"margin": 0.03, "all methods but RPBE": {"on_each_member's_sign": {"agree": 2, "disagree": 0}, "on_each_pair's_order": {"agree": 1, "disagree": 0}}, "all methods": {"on_each_member's_sign": {"agree": 2, "disagree": 0}, "on_each_pair's_order": {"agree": 1, "disagree": 0}}, "HSE06-D3(BJ) against r²SCAN+rVV10": {"on_each_member's_sign": {"agree": 2, "disagree": 0}, "on_each_pair's_order": {"agree": 1, "disagree": 0}, "mean_difference": -0.06, "mean_absolute_difference_as_percent_of_the_mean_size": 3.4, "mean_absolute_difference_in_changes_between_members_as_percent_of_their_mean_size": 20.0}, "rev-vdW-DF2 against r²SCAN+rVV10": {"on_each_member's_sign": {"agree": 2, "disagree": 0}, "on_each_pair's_order": {"agree": 1, "disagree": 0}, "mean_difference": -0.7, "mean_absolute_difference_as_percent_of_the_mean_size": 12.5, "mean_absolute_difference_in_changes_between_members_as_percent_of_their_mean_size": 14.7}, "RPBE against r²SCAN+rVV10": {"on_each_member's_sign": {"agree": 2, "disagree": 0}, "on_each_pair's_order": {"agree": 1, "disagree": 0}, "mean_difference": -1.28, "mean_absolute_difference_as_percent_of_the_mean_size": 22.8, "mean_absolute_difference_in_changes_between_members_as_percent_of_their_mean_size": 18.4}}}]}